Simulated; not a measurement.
{"formula": "MgAs2", "space_group": "P2_1/c", "property": "orbital make-up of the electronic states", "method": {"name": "r²SCAN+rVV10, with Löwdin's projections of the states", "program": "our DFT code", "known_error": "In our tests on 61 crystals, our DFT code and VASP agreed within 0.05 eV on a centre and 1 point on a share nine times in ten, but another choice of orbitals often changes a share by 10 to 60% of itself, and typically moves a centre by 0.1 eV, or by 0.3 for an early metal's d and 0.7 for a metal's p."}, "notes": ["Our DFT code projects the states on free atoms' orbitals, made orthogonal by Löwdin's method, and our own script averages over energy, so counts and shares are approximate.", "A shell's centre is the mean energy of the middle 80% of its filled states, over all its element's atoms, and its marks are the means around their 10% and 90% points. Its count includes its share of the bonds, so a formally empty shell has one too.", "Energies are from the valence-band top, and states are counted down to −17 eV. A shell may have gaps between its marks, so its centre is a mean and needn't be a level. Weight in a distant band can pull a mark far out, and the centre too.", "The shares of the highest filled and the lowest empty state are means over any states that are degenerate with them. Those within 0.3 eV can differ, since a flatter band nearby can outweigh that state.", "The rest of the states lies in shells that aren't named, such as most elements' outer s, or in no orbital, as between the atoms. Most metals' empty p shells aren't projected on, so their neighbours' counts and shares take in part of that weight."], "caution": "The crystal's structure or ground state is in some doubt; see the notes after the results.", "structure": {"cell": {"a": 9.759, "b": 7.988, "c": 8.343, "beta": 102.45}, "sites": [["Mg", "4e", 0.0732, 0.2498, 0.3881], ["Mg", "4e", 0.3862, 0.608, 0.2235], ["As", "4e", 0.0848, 0.7321, 0.9016], ["As", "4e", 0.2332, 0.5202, 0.4403], ["As", "4e", 0.2507, 0.5032, 0.9267], ["As", "4e", 0.379, 0.5624, 0.713]], "relaxed_in": "r²SCAN+rVV10", "starting_structure": "a guess, made by putting other elements into another crystal's structure, and relaxing or resizing it with learned potentials"}, "values": {"filled_shells": {"As 4s": {"electrons_per_atom": 1.7, "centre_eV": -10.73, "lower_mark_eV": -13.2, "upper_mark_eV": -6.5}, "As 4p": {"electrons_per_atom": 3.9, "centre_eV": -2.77, "lower_mark_eV": -6.5, "upper_mark_eV": -0.9}}, "shares_within_0.3_eV_of_the_valence_band_top_percent": {"As 4p": 92, "As 4s": 2, "the rest": 6}, "shares_within_0.3_eV_of_the_conduction_band_bottom_percent": {"As 4p": 62, "As 4s": 18, "the rest": 20}, "shares_of_the_highest_filled_state_percent": {"As 4p": 93, "As 4s": 2, "the rest": 5}, "shares_of_the_lowest_empty_state_percent": {"As 4p": 57, "As 4s": 21, "the rest": 22}}, "ground_state": {"method": "r²SCAN+rVV10", "program": "our DFT code", "energy_above_hull_meV_per_atom": 87, "magnetic_order": "none"}, "notes_on_the_results": {"notes": ["The remaining notes are on the crystal's structure and ground state.", "Another structure of this formula, one from Alexandria in space group I4_122, lies 39 meV per atom below the crystal.", "At its size, the gap in r²SCAN+rVV10 is typically 20 to 40% too narrow, by our tests, and can be under half the real one."]}, "run_times": {"this_property": ["Our DFT code, r²SCAN+rVV10 single point with density of states (24 atoms, 48 k-points, 294-point k-mesh for the density of states): 91 s on 16 vCPUs (AMD EPYC)."]}}